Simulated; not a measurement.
{"fragment": "CHC", "formula": "C2H", "covered_by": "N*, 6 in the cell, or 5.9 a nm²", "face": "Ru(0001)", "about": "Part of a network of reactions for the thermal atomic layer deposition of Ru on itself. The slab was cut from the crystal at rev-vdW-DF2's lattice (a = 2.711, c = 4.276 Å), and is 6.4 Å thick, with its lowest 50% of atoms held. In rev-vdW-DF2's tests of this slab with Cl, CO and an adatom, a finer k-mesh than the energies' moved an energy of adsorption by up to 0.01 eV (0.5%), a wider cell (where the site was the same) by 0.01 eV (0.6%), and more held layers by 0.07 eV (3.3%), where the percentages are of those energies' mean size.", "method": "Plane-wave PAW DFT in our DFT code. rev-vdW-DF2 made the structures and vibrations, from starts that learned potentials proposed, and r²SCAN+rVV10, optB88-vdW and RPBE are single points on those structures. optB88-vdW is close kin to rev-vdW-DF2, so their agreement shows little. RPBE has no dispersion, so it binds large fragments too weakly, to the slab and to each other. A star marks what is adsorbed. Energies are electronic, with no zero-point energy unless they say so. PET-MAD ran with D3 dispersion. The slab is Ru64, with its lowest 32 atoms held, in a cell of 1.02 nm² by 22.5 Å, with a dipole correction. Its k-mesh is 2×2 shifted for structures and 3×3 shifted for energies, which are extrapolated from a Gaussian smearing of 0.2 eV. Each energy had a search for lower electronic states. rev-vdW-DF2's also tested for a magnet, and the other methods have spin only where it found one. In a bond or a structure the slab's atoms are marked (s) and the layer's (l), and z is from the slab's highest atom under the layer alone. Atoms count as bonded within 1.22 times the sum of their covalent radii plus 0.1 Å, and hollows of different stacking aren't told apart. Wavenumbers are with the slab held still, so by the reduced mass the stretch of a bond to one of its atoms is too low, by up to about half where that atom is much the lighter. The layer is held still too, so the stretch of a heavy atom's bond to one of its light atoms can be several times too low. The layer's copies are spectators, and whatever the equation names is added to them. Every structure has that same count, which stay whole on the slab but are arranged anew, and its energy is taken against the layer alone, as its own search arranged it, which needn't be the lowest way. What is added can squeeze the spectators into the rest of a small cell, which can cost more than on a wide face at this coverage. Only a metal atom that is added, bare or in a complex, may bond to spectators, and not if one of its ligands is their like. Any other bond to one counts as another species, and so as another step. Whether such a layer would form, or last at a process's temperature, isn't tested here.", "the_layer_alone_in_rev-vdW-DF2": {"copies_by_their_bonds": {"N to 3 Ru": 6}}, "known_errors": ["Against 9 binding energies of H, O and small molecules on Ru, Rh and Ir, derived from measurements, the mean absolute error was 0.33 eV (29% of the mean size) in rev-vdW-DF2, 0.49 (43%) in r²SCAN+rVV10, 0.33 (29%) in optB88-vdW and 0.29 (25%) in RPBE. In rev-vdW-DF2, all of them were too strong. RPBE's error is mostly that of NH₃ and two alkanes, which it binds too weakly or not at all. In rev-vdW-DF2, 7 differences between them of over 0.2 eV (0.61 on average) were 25% off, and 100% had the right sign. So rev-vdW-DF2 missed our pass mark (0.2 eV and 25%, with differences under 50% off and 85% right in sign). Trends between faces are barely tested. No measured case had a halogen, a precursor or a large ligand, or was on Mo or a compound.", "That check is of clean faces. Among spectators only two values were checked, water's binding among O on Ru and CO's barrier to burning among O on Rh (with 0.44 of a layer, against the measured 0.5), and the mean absolute error was 0.18 eV (20% of the mean size) in rev-vdW-DF2, 0.33 (37%) in r²SCAN+rVV10, 0.18 (21%) in optB88-vdW and 0.27 (30%) in RPBE. These are too few for a pass.", "A lower arrangement may exist. A fragment that is no step's reactant has seldom had such a start.", "Of 161 random states and tops on covered faces, a search twice as long from another seed found one lower by over 0.1 eV for 29 (18%), by 1.12 eV at most, and only a higher one for 25. It found one for 1 of the 2 that had none.", "In 14 random cases with no spin in the narrower cells, VASP's r²SCAN+rVV10 gave the saddles' heights over their two ends within 0.008 eV of this program's on average (1.0% of their mean size), and 0.04 eV at worst."], "search": "The learned potential PET-MAD relaxed 56 starts, and then 32 changes to the lowest. Some were set aside, as it bonded to a spectator (1 start). Another learned potential relaxed the lowest again. DFT relaxed 5 of the proposed structures.", "reaction": "2 CH4(g) → CHC* + 3.5 H2(g)", "its_energy_eV": {"covered": {"rev-vdW-DF2": 2.69, "r²SCAN+rVV10": 2.92, "optB88-vdW": 2.81, "RPBE": 3.45, "range": "0.76 eV, 26% of their mean size (0.23 eV without RPBE)", "signs": "agree"}, "clean": {"rev-vdW-DF2": 1.84, "r²SCAN+rVV10": 1.99, "optB88-vdW": 1.96, "RPBE": 2.58}}, "rise_from_the_clean_face_eV": {"rev-vdW-DF2": 0.86, "r²SCAN+rVV10": 0.93, "optB88-vdW": 0.85, "RPBE": 0.87, "range": "0.08 eV, 9% of their mean size (0.08 eV without RPBE)", "signs": "agree"}, "in_rev-vdW-DF2": {"bonded": "C to 3 Ru (×2)", "bonded_on_the_clean_face": "C to 3 Ru (×2)", "bonds_to_the_slab_Å": {"C1–Ru(s)": [1.99, 2.05, 2.05], "C2–Ru(s)": [2.22, 2.27, 2.28]}, "own_bonds_Å": {"C1–C2": 1.37, "C2–H3": 1.09}, "bader_charge_e": -0.63, "bader_charges_e": {"C1": -0.45, "C2": -0.3, "H3": 0.13}, "work_function_eV": {"the_layer_alone": 5.84, "with_it": 5.58}, "wavenumbers_cm-1": "198 309 437 437 520 732 917 1305 3050", "to_the_nearest_spectators_Å": ["C1–N(l) 3.00", "C1–N(l) 3.01", "C2–N(l) 3.29"], "structure_Å": "C1 0.00 0.00 1.20; C2 -0.01 -1.33 1.56; H3 -0.01 -1.77 2.56; Ru(s) -1.38 -0.69 -0.14; Ru(s) 1.38 -0.70 -0.14; Ru(s) 0.00 1.67 0.12; Ru(s) 0.00 -2.90 -0.01; N(l) 1.52 2.59 1.06; N(l) -1.52 2.59 1.06; N(l) 0.00 -4.57 0.99"}, "run_times": ["a search for a fragment's layers with the learned potential PET-MAD (84 atoms): 798 s on 16 vCPUs (AMD EPYC).", "anneals by molecular dynamics, and relaxations with a learned potential, and not DFT (70 atoms): 89 s on one shared H100.", "relaxations with a learned potential, and not DFT, 2 runs (70 to 73 atoms): 1 s each on one shared H100.", "rev-vdW-DF2 relaxation of a slab in our DFT code, 9 runs (70 to 73 atoms): 25 to 143 s each on 16 vCPUs (AMD EPYC, Intel Xeon).", "rev-vdW-DF2 single point on a slab in our DFT code, with a search for lower electronic states, 3 runs (70 to 73 atoms): 19 to 379 s each on 16 vCPUs (AMD EPYC, Intel Xeon).", "a search for a fragment's poses with the learned potential PET-MAD (67 atoms): 72 s on 16 vCPUs (AMD EPYC).", "a search for a fragment's poses among spectators with the learned potential PET-MAD (73 atoms): 169 s on 16 vCPUs (Intel Xeon).", "r²SCAN+rVV10 single point on a slab in our DFT code, with a search for lower electronic states, 2 runs (70 to 73 atoms): 133 to 138 s each on 16 vCPUs (AMD EPYC).", "optB88-vdW single point on a slab in our DFT code, with a search for lower electronic states, 2 runs (70 to 73 atoms): 35 to 76 s each on 16 vCPUs (AMD EPYC, Intel Xeon).", "RPBE single point on a slab in our DFT code, with a search for lower electronic states, 2 runs (70 to 73 atoms): 33 to 70 s each on 16 vCPUs (AMD EPYC).", "rev-vdW-DF2 force constants of an adsorbate by finite differences in our DFT code (73 atoms): 500 s on 16 vCPUs (Intel Xeon)."]}